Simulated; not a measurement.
{"formula": "C12H8AgF6N6P", "space_group": "P-1", "property": "relaxed structure and formation energy", "method": {"name": "r²SCAN+rVV10", "program": "dft", "known_error": "On molecular and organic crystals with hydrogen in our tests, none with a Hubbard U, it put 14 formation energies 0.1 eV per atom below their measured enthalpies, and made volumes 5% too small, on average. Its competing phases and elements may have used one too. Put on one zero, their energies agreed within 0.13 meV per atom in nine of ten, but about one magnetic run in fifty ended in another state."}, "notes": ["The hull is built from a list of measured and predicted phases of these elements, in the same method. Most of those were relaxed by a learned potential and then loosely by DFT, which in a few left the potential's cell as it was.", "In our tests the cohesive energies of 22 transition metals missed by 0.4 eV per atom on average, and a compound carries its elements' errors in proportion.", "The formation energy leaves out zero-point energy, which matters with so much hydrogen.", "An organic compound can lie far above the hull and still keep, since its bonds change only over high barriers.", "The groups are judged by their atoms' distances, and leave out bonds to metals.", "A label such as C1 counts that element's sites, in the structure's order.", "The formation energy is relative to fcc Ag, graphite, black P (measured enthalpies usually start from red P or else from white P, which lies higher), N₂ molecules, H₂ molecules and F₂ molecules.", "Our list of phases has no other structure of this formula, so none was compared.", "r²SCAN+rVV10 puts Cu's and Ag's filled d levels too high, so such a compound's gap is typically 0.6 to 1.1 eV too narrow, and can close."], "caution": "Some of these results are doubtful; see the notes after them.", "structure": {"cell": {"a": 7.39, "b": 7.347, "c": 7.712, "alpha": 64.16, "beta": 75.63, "gamma": 85.45}, "sites": [["Ag", "1a", 0, 0, 0], ["C", "2i", 0.1434, 0.6202, 0.9255], ["C", "2i", 0.3077, 0.7584, 0.8454], ["C", "2i", 0.3695, 0.1552, 0.313], ["C", "2i", 0.396, 0.9768, 0.291], ["C", "2i", 0.4271, 0.0614, 0.7988], ["C", "2i", 0.4801, 0.7094, 0.7564], ["P", "1g", 0, 0.5, 0.5], ["N", "2i", 0.0263, 0.3007, 0.0509], ["N", "2i", 0.1734, 0.4246, 0.9731], ["N", "2i", 0.282, 0.9321, 0.8656], ["H", "2i", 0.2338, 0.1891, 0.3831], ["H", "2i", 0.2823, 0.8682, 0.3414], ["H", "2i", 0.3994, 0.1984, 0.8201], ["H", "2i", 0.5048, 0.4313, 0.2582], ["F", "2i", 0.0448, 0.6635, 0.5733], ["F", "2i", 0.1433, 0.3469, 0.6173], ["F", "2i", 0.1695, 0.5977, 0.304]], "relaxed_in": "r²SCAN+rVV10", "before_relaxation": {"source": "a measured one from the Crystallography Open Database", "space_group": "P-1", "cell": {"a": 7.284, "b": 7.687, "c": 7.827, "alpha": 65.05, "beta": 74.8, "gamma": 86.85}, "sites": [["Ag", "1a", 0, 0, 0], ["C", "2i", 0.1448, 0.6207, 0.9296], ["C", "2i", 0.311, 0.7611, 0.848], ["C", "2i", 0.3603, 0.1479, 0.3159], ["C", "2i", 0.3883, 0.9758, 0.2983], ["C", "2i", 0.4314, 0.0561, 0.7902], ["C", "2i", 0.4879, 0.7176, 0.7599], ["P", "1g", 0, 0.5, 0.5], ["N", "2i", 0.0287, 0.3143, 0.0338], ["N", "2i", 0.1788, 0.4385, 0.9606], ["N", "2i", 0.2841, 0.9292, 0.8644], ["H", "2i", 0.2383, 0.173, 0.3791], ["H", "2i", 0.2857, 0.8821, 0.3463], ["H", "2i", 0.4117, 0.1758, 0.7986], ["H", "2i", 0.4959, 0.4025, 0.2481], ["F", "2i", 0.046, 0.6363, 0.592], ["F", "2i", 0.1291, 0.3448, 0.6098], ["F", "2i", 0.1758, 0.5885, 0.3157]]}}, "values": {"formation_energy_eV_per_atom": -0.502, "energy_above_hull_meV_per_atom": 275, "cohesive_energy_eV_per_atom": 4.97, "band_gap_eV": 0.52, "gap_is_direct": false, "least_direct_gap_eV": 0.54, "density_g_per_cm3": 2.23, "volume_Å3_per_atom": 10.73, "magnetic_order": "none", "covalent_groups_of_non_metals_per_formula_unit": {"C12H8N6": 1, "PF6": 1}, "dimensions_of_bonding": 1, "is_polar": false, "nearest_neighbours_Å": {"C–H": 1.08, "N–N": 1.31, "C–N": 1.33, "P–F": 1.61, "Ag–N": 2.21}, "neighbours": {"Ag": "4 N (2 at 2.21 and 2 at 2.44 Å) [AgN₄ square, uneven bonds, angles 72 to 108°]", "C1": "2 N at 1.33 and 1.34 Å and 1 C at 1.47 Å", "C2": "1 N at 1.35 Å and 2 C at 1.39 and 1.47 Å", "C3, C4 and C6": "1 H at 1.08 Å and 2 C at 1.39 Å (C–C–C 119°)", "C5": "1 H at 1.09 Å, 1 N at 1.33 Å and 1 C at 1.39 Å (N–C–C 122°)", "P": "6 F (2 at 1.61 and 4 at 1.62 Å)", "N1": "1 N at 1.31 Å, 1 C at 1.34 Å (N–N–C 118°) and 1 Ag at 2.44 Å", "N2": "1 N at 1.31 Å and 1 C at 1.33 Å (N–N–C 117°)", "N3": "2 C at 1.33 and 1.35 Å (119° apart) and 1 Ag at 2.21 Å", "H1, H2, H3 and H4": "1 C at 1.08 to 1.09 Å", "F1, F2 and F3": "1 P at 1.61 to 1.62 Å"}, "lowest_mixture_of_other_formulas": [{"formula": "C", "share_of_atoms": 0.353}, {"formula": "PNH3F5", "space_group": "P2_1/c", "share_of_atoms": 0.278, "formation_energy_eV_per_atom": -1.989, "structure_is_from": "the Materials Project"}, {"formula": "NH4F", "space_group": "R3c", "share_of_atoms": 0.226, "formation_energy_eV_per_atom": -0.956, "structure_is_from": "the Materials Project"}, {"formula": "N2", "space_group": "P4_2/mnm", "share_of_atoms": 0.108, "formation_energy_eV_per_atom": -0.047, "structure_is_from": "the Materials Project"}, {"formula": "Ag", "share_of_atoms": 0.029}, {"formula": "PN2H", "space_group": "P2_12_12_1", "share_of_atoms": 0.006, "formation_energy_eV_per_atom": -0.521, "structure_is_from": "the Materials Project"}], "energy_above_that_mixture_meV_per_atom": 275}, "measured": ["Measured at 110 K: a = 7.284 Å, b = 7.687 Å, c = 7.827 Å, α = 65.05°, β = 74.80° and γ = 86.85° (Journal of the American Chemical Society, 2006; COD 4110572). The relaxed volume is 4.7% smaller. In the measured cell, the relaxed fractional coordinates put every atom but H within 0.20 Å of its measured place, and every H within 0.29 Å. A measured place of H is often rough, above all where it was found with X-rays, which hardly see H and put it too near the atom that it is bonded to. One P atom's 6 nearest F in the measured crystal lie at a mean of 1.58 Å, and in the relaxed one the same atoms lie at a mean of 1.62 Å. Either the calculation or the measurement may be at fault, since published coordinates are often much less sure than the cell.", "Measured: volume 11.26 Å³/atom (110 K, diffraction)."], "notes_on_the_results": {"notes": ["DFT reaches this structure both by itself and after a learned potential has taken the relaxation's first steps. No distortion of lower symmetry was looked for, except any that an order of spins or orbitals brings, so the crystal may be unstable against one.", "With a gap as narrow as this crystal's, r²SCAN+rVV10 can put the wrong valley lowest, as it does in Ge.", "The strongest bonds, judged by their lengths, form chains and separate PF₆ groups, and the shortest contact between those is H–F at 2.25 Å. Between atoms other than H it is C–F at 2.86 Å.", "The NH₄F in the mixture lies 5 meV per atom below a measured form, which is in space group P6_3mc (COD 2107259).", "No moments survive from a start with parallel spins.", "The band gap is indirect, from the zone-boundary point k = (0.5, 0, 0.5) to Γ. The least direct gap lies at the zone-boundary point k = (0, 0, 0.5). Here k is in the reciprocal axes of the conventional cell."]}, "run_times": {"relaxation_and_ground_state": ["The learned potential PET-MAD, first guess at the structure, which DFT may not use (34 atoms): 32 s on 4 vCPUs (AMD EPYC).", "r²SCAN+rVV10 single point, 4 runs (34 atoms): from 13 s (36 k-points, spin-polarised) to 35 s (144 k-points) on 16 vCPUs, summing to 85 s.", "r²SCAN+rVV10 relaxation, 6 runs (34 atoms): from 10 s (3×3×3 k-mesh, 3 steps) to 2.6 min (120 k-points, spin-polarised, 16 steps) on 16 vCPUs (AMD EPYC), summing to 6.9 min.", "r²SCAN+rVV10 single point with band energies, 2 runs (34 atoms, 80 k-points): 30 s (bands at 202 k-points) and 31 s (bands at 77 k-points) on 16 vCPUs (AMD EPYC).", "Together these used 2.5 vCPU-hours."]}}